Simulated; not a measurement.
{"formula": "ZrNiRhPt", "space_group": "Pmmm", "property": "magnetocrystalline anisotropy and orbital moments", "method": {"name": "r²SCAN with spin–orbit coupling, in the projected form, by second variation, summed by tetrahedra", "program": "dft", "known_error": "On 20 ferromagnetic metals in our tests, given their measured structures and orders, it had the measured easy direction for 16 and the anisotropy constant within a factor of two for 10, but another order can reverse its sign. r²SCAN has no unique form for spins that can tilt. On 60 random magnets with small cells, in the DFT code but with smearing, older PAW data and coarser k-meshes, the spin–orbit part in its multicollinear form, which we trust less, differed from the projected form's by a median of 21%, and had the other sign for 6. In the projected form, second variation came within 10% of self-consistent runs for 56 of the 58 of those that had both."}, "notes": ["With so heavy an element, second variation can be a third off a self-consistent result.", "The anisotropy is for 0 K, and includes the dipolar energy. We haven't tested the orbital moments against measurements.", "The remaining notes are on the crystal's structure and ground state.", "r²SCAN can give a metal moments that are too large, or that the real one lacks, and can choose the wrong order."], "values": {"anisotropy_constant_MJ_per_m3": 0.31, "anisotropy_energy_meV_per_magnetic_atom": 0.11, "easy_axis": "c", "hard_axis": "b", "direction_is_clear_of_the_k_point_error": true, "spin_magnetisation_T": 0.12, "orbital_moments_μB": {"spins along c": {"Zr": -0.002, "Ni": 0.01, "Rh": 0.015, "Pt": 0.035}, "spins along a": {"Zr": -0.003, "Ni": 0.028, "Rh": 0.007, "Pt": 0.028}}}, "structure": {"cell": {"a": 3.818, "b": 3.862, "c": 4.025}, "sites": [["Zr", "1a", 0, 0, 0], ["Ni", "1g", 0, 0.5, 0.5], ["Rh", "1f", 0.5, 0.5, 0], ["Pt", "1d", 0.5, 0, 0.5]], "relaxed_in": "r²SCAN", "starting_structure": "a calculated one from the Alexandria database"}, "ground_state": {"method": "r²SCAN", "program": "dft", "energy_above_hull_meV_per_atom": 0, "magnetic_order": "ferromagnetic"}, "notes_on_the_results": {"notes": ["Spin–orbit coupling is added to the collinear state by second variation. In r²SCAN the spin moments within atomic spheres are Zr −0.07, Ni 0.53, Rh 0.20, Pt 0.10 μB.", "The easiest direction is c. Spins along a cost 0.114 meV per magnetic atom more, and along b, the hardest, 0.184. The barrier between the first two is K = 0.307 MJ/m³, to within about 0.027 from the k-points and how they are summed.", "In meV per magnetic atom, the energy along a less that along c is made of +0.125 from spin–orbit coupling in second variation with smearing, −0.011 from removing the smearing and −0.001 from the dipolar fields between the atoms (without a sample's shape). Half the change in each element's spin–orbit energy is Zr +0.004, Ni −0.187, Rh +0.030, Pt +0.255. That splits what two elements cause together equally between them, and would add up to the first part if second order were exact.", "Orbital moments are means over a site's atoms, projected on orthogonalised (Löwdin) atomic orbitals, in second variation, and positive where parallel to the atom's spin.", "The anisotropy field 2|K|/M would be 6.3 T and the hardness 5.05, but no field, magnetic hardness or energy product is given as a value where μ₀M is under 0.2 T.", "The dipolar part is summed over the spin density of the run without spin–orbit coupling. It leaves out each atom's field on itself, taking an atom to be all the points that lie nearest to it.", "In its projected form, r²SCAN sees the spin density only along the direction that is being tested, so a tilt of the spins away from that direction has no exchange field.", "The finest k-mesh has 18,522 points. The directions' energies are summed on it by tetrahedra, which have no smearing but converge more slowly with the k-mesh. The density, the spin and orbital moments and the elements' shares have a Gaussian smearing of 0.1 eV. The PAW data and the cutoff, of 627 eV, are the defaults of the DFT code."]}, "run_times": {"this_property": ["r²SCAN single point (4 atoms, 686 k-points, spin-polarised): 14 s on 4 vCPUs (Intel Xeon).", "NumPy and SciPy, dipolar sum over the spin density: 1 s on 4 vCPUs (Intel Xeon).", "r²SCAN single point with force-theorem magnetic anisotropy, continued from the converged state, 2 runs (4 atoms, 686 k-points, spin-polarised): 2.0 min (5,488-point k-mesh for the non-self-consistent bands) and 4.3 min (18,522-point k-mesh for the non-self-consistent bands) on 4 vCPUs (Intel Xeon).", "Together these used 26 vCPU-minutes."]}}